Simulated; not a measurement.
{"formula": "CdSO3", "space_group": "R-3", "property": "relaxed structure and formation energy", "method": {"name": "r²SCAN", "program": "dft", "known_error": "On oxides and halides in our tests, it missed measured formation enthalpies by 0.07 eV per atom and volumes by 1% on average. Its competing phases and elements may have used any of our builds. Put on one zero, their energies agreed within 0.13 meV per atom in nine of ten, but about one magnetic run in fifty ended in another state."}, "notes": ["A learned potential took the relaxation's first steps, and DFT finished it. No distortion of lower symmetry was looked for, except any that an order of spins or orbitals brings, so the crystal may be unstable against one.", "The hull is built from a list of measured and predicted phases of these elements, in the same method. Most of those were relaxed by a learned potential and then loosely by DFT, which in a few left the potential's cell as it was.", "A label such as O1 counts that element's sites, in the structure's order.", "The formation energy is relative to hcp Cd, orthorhombic S₈ and O₂ molecules.", "The gap in r²SCAN is typically 20 to 30% too narrow, by our tests."], "values": {"formation_energy_eV_per_atom": -1.351, "energy_above_hull_meV_per_atom": 110, "cohesive_energy_eV_per_atom": 3.86, "band_gap_eV": 3.68, "gap_is_direct": false, "least_direct_gap_eV": 3.85, "density_g_per_cm3": 4.48, "volume_Å3_per_atom": 14.27, "magnetic_order": "none", "dimensions_of_bonding": 3, "is_polar": false, "nearest_neighbours_Å": {"S–O": 1.54, "Cd–O": 2.25}, "neighbours": {"Cd": "6 O at 2.25 to 2.34 Å [CdO₆ octahedron, angles 74 to 113°]", "S": "3 O (2 at 1.54 and 1 at 1.55 Å)", "O1": "1 S at 1.54 Å and 2 Cd at 2.30 and 2.31 Å", "O2": "1 S at 1.55 Å and 2 Cd at 2.25 and 2.34 Å", "O3": "1 S at 1.54 Å and 2 Cd at 2.33 and 2.34 Å"}, "shortest_distances_of_other_pairs_Å": {"Cd–Cd": 3.58}, "lowest_mixture_of_other_formulas": [{"formula": "CdSO4", "space_group": "Pmn2_1", "share_of_atoms": 0.9, "formation_energy_eV_per_atom": -1.533, "structure_is_from": "the Materials Project"}, {"formula": "CdS", "space_group": "P6_3mc", "share_of_atoms": 0.1, "formation_energy_eV_per_atom": -0.81, "structure_is_from": "the Materials Project"}], "energy_above_that_mixture_meV_per_atom": 110}, "structure": {"cell": {"a": 13.352, "c": 8.318}, "sites": [["Cd", "18f", 0.046, 0.2672, 0.0945], ["S", "18f", 0.0158, 0.1735, 0.6947], ["O", "18f", 0.0126, 0.7331, 0.3588], ["O", "18f", 0.0283, 0.8542, 0.1298], ["O", "18f", 0.0927, 0.5743, 0.3824]], "relaxed_in": "r²SCAN", "before_relaxation": {"source": "a calculated one from the Materials Project", "space_group": "R-3", "cell": {"a": 13.582, "c": 8.484}, "sites": [["Cd", "18f", 0.0467, 0.2678, 0.0945], ["S", "18f", 0.0151, 0.175, 0.6964], ["O", "18f", 0.0125, 0.7319, 0.3572], ["O", "18f", 0.0291, 0.853, 0.13], ["O", "18f", 0.0934, 0.5727, 0.3837]]}}, "notes_on_the_results": {"notes": ["Through its 6 O, Cd shares edges with 2 Cd, and corners with 2 Cd (Cd–O–Cd 106°) and 6 S. Through its 3 O, S shares corners with 6 Cd.", "Another structure of this formula, one from the Materials Project in space group P2_1/c, lies 4 meV per atom below the crystal, which counts as a tie, and its volume is about 3% smaller.", "The relaxed crystal is itself among the listed phases, one from the Materials Project, and the Materials Project or the COD lists a sample in its space group.", "No moments survive from a start with parallel spins.", "The band gap is indirect, from the zone-boundary point k = (0.5, 0, 0.5) to Γ. The least direct gap lies at Γ. Here k is in the reciprocal axes of the conventional cell."]}, "run_times": {"relaxation_and_ground_state": ["The learned potential PET-MAD, first guess at the structure, which DFT may not use (30 atoms): 12 s on 4 vCPUs (AMD EPYC).", "r²SCAN single point, 2 runs (30 atoms): 8 s (3×3×3 k-mesh, spin-polarised) and 11 s (5×5×5 k-mesh) on 16 vCPUs (AMD EPYC).", "r²SCAN relaxation (30 atoms, 3×3×3 k-mesh, 7 steps): 11 s on 16 vCPUs (AMD EPYC).", "r²SCAN single point with band energies, 3 runs (30 atoms, 3×3×3 k-mesh): from 8 s (bands at 19 k-points) to 12 s (bands at 47 k-points) on 16 vCPUs (AMD EPYC), summing to 30 s.", "Together these used 17 vCPU-minutes."]}}